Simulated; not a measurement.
{"formula": "TaRh8", "space_group": "I4/mmm", "property": "Bader charges", "method": {"name": "r²SCAN, with Bader's analysis of the density", "program": "our DFT code", "known_error": "In our tests on over 100 crystals, our DFT code's and VASP's mean charges of an element differed by 0.01 e in the median, and by about 0.3 e at most, in perchlorates, where our DFT code's match a calculation with all the electrons."}, "notes": ["Sites are numbered by element in the order of the structure's list, and are given only where an element's atoms differ by 0.05 e or more.", "A Bader charge is not an oxidation state: in a salt it's usually smaller, and in an alloy it also counts how the atoms share the space.", "Our own script averages the atoms' charges, and gives any maximum of the density on a bond between two like atoms of a non-metal or metalloid to those atoms.", "Electrons between the atoms, as in an electride, count as an atom's unless the density has a maximum there.", "The values leave out spin–orbit coupling."], "structure": {"cell": {"a": 8.142, "c": 3.827}, "sites": [["Ta", "2a", 0, 0, 0], ["Rh", "8h", 0.3355, 0.3355, 0], ["Rh", "8i", 0.3331, 0, 0]], "relaxed_in": "r²SCAN", "starting_structure": "a calculated one from the Open Quantum Materials Database"}, "values": {"mean_charges_e": {"Ta": 1.64, "Rh": -0.2}, "charges_of_unlike_sites_e": {"Rh1": -0.24, "Rh2": -0.17}, "mean_basin_volumes_Å3": {"Ta": 11.6, "Rh": 14.4}}, "ground_state": {"method": "r²SCAN", "program": "our DFT code", "energy_above_hull_meV_per_atom": 22, "magnetic_order": "none"}, "run_times": {"this_property": ["Our DFT code, r²SCAN single point with Bader charges (9 atoms, 648 k-points): 24 s on 4 vCPUs (AMD EPYC)."]}}